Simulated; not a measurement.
{"step": "CH3CH2I* → CH2CH2I* + H*", "covered_by": "dmbd*, 2 in the cell, or 1.3 a nm²", "abbreviations": {"dmbd": "2,3-dimethylbutadiene, C6H10"}, "face": "Ru(0001)", "about": "Part of a network of reactions for the thermal atomic layer deposition of Ru on itself. The slab was cut from the crystal at rev-vdW-DF2's lattice (a = 2.711, c = 4.276 Å), and is 6.4 Å thick, with its lowest 50% of atoms held. In rev-vdW-DF2's tests of this slab with Cl, CO and an adatom, a finer k-mesh than the energies' moved an energy of adsorption by up to 0.01 eV (0.5%), a wider cell (where the site was the same) by 0.01 eV (0.6%), and more held layers by 0.07 eV (3.3%), where the percentages are of those energies' mean size.", "method": "Plane-wave PAW DFT in our DFT code. rev-vdW-DF2 made the structures and vibrations, from starts that learned potentials proposed, and r²SCAN+rVV10, optB88-vdW and RPBE are single points on those structures. optB88-vdW is close kin to rev-vdW-DF2, so their agreement shows little. RPBE has no dispersion, so it binds large fragments too weakly, to the slab and to each other. A star marks what is adsorbed. Energies are electronic, with no zero-point energy unless they say so. PET-MAD ran with D3 dispersion. The slab is Ru100, with its lowest 50 atoms held, in a cell of 1.59 nm² by 25 Å, with a dipole correction. Its k-mesh is 2×2 shifted for structures and 3×3 shifted for energies, which are extrapolated from a Gaussian smearing of 0.2 eV. Each energy had a search for lower electronic states. rev-vdW-DF2's also tested for a magnet, and the other methods have spin only where it found one. In a bond or a structure the slab's atoms are marked (s) and the layer's (l), and z is from the slab's highest atom under the layer alone. Atoms count as bonded within 1.22 times the sum of their covalent radii plus 0.1 Å, and hollows of different stacking aren't told apart. Wavenumbers are with the slab held still, so by the reduced mass the stretch of a bond to one of its atoms is too low, by up to about half where that atom is much the lighter. The layer is held still too, so the stretch of a heavy atom's bond to one of its light atoms can be several times too low. The layer's copies are spectators, and whatever the equation names is added to them. Every structure has that same count, which stay whole on the slab but are arranged anew, and its energy is taken against the layer alone, as its own search arranged it, which needn't be the lowest way. What is added can squeeze the spectators into the rest of a small cell, which can cost more than on a wide face at this coverage. Only a metal atom that is added, bare or in a complex, may bond to spectators, and not if one of its ligands is their like. Any other bond to one counts as another species, and so as another step. Whether such a layer would form, or last at a process's temperature, isn't tested here. Each reactant and product is at its lowest found, in a cell of its own with the whole layer.", "the_layer_alone_in_rev-vdW-DF2": {"copies_by_their_bonds": {"C to 1 Ru (×2); C to 2 Ru; C to 3 Ru; H to 1 Ru (×2)": 1, "C to 1 Ru (×3); C to 3 Ru": 1}}, "search": "The learned potential PET-MAD began 18 scans and 40 guesses with the bonds half made, tried tops in 112 further arrangements of the spectators, and refined the lowest. DFT tried 4 of its lowest paths, and a lower one may exist. Moves between sites, of the spectators too, are taken to be faster than the step.", "known_errors": ["Against 15 barriers of small molecules on Ru, Rh, Ir and NiAl, derived from measurements (three are those of functionals that match molecular beams, one of them RPBE), the mean absolute error was 0.41 eV (46% of the mean size) in rev-vdW-DF2, 0.50 (55%) in r²SCAN+rVV10, 0.35 (39%) in optB88-vdW and 0.16 (18%) in RPBE. On average rev-vdW-DF2 put the 7 from the gas 0.56 eV (77%) too low, the 5 splittings on the surface 0.29 eV (31%) too low and the 3 recombinations 0.28 eV (22%) too high. In rev-vdW-DF2, 29 differences between them of over 0.2 eV (0.87 on average) were 58% off, and 86% had the right sign. So rev-vdW-DF2 missed our pass mark (0.2 eV and 25%, with differences under 50% off and 85% right in sign). RPBE met it. Trends between faces are barely tested. No measured case had a halogen, a precursor or a large ligand, or was on Mo or a silicide.", "That check is of clean faces. Among spectators only two values were checked, water's binding among O on Ru and CO's barrier to burning among O on Rh (with 0.44 of a layer, against the measured 0.5), and the mean absolute error was 0.18 eV (20% of the mean size) in rev-vdW-DF2, 0.33 (37%) in r²SCAN+rVV10, 0.18 (21%) in optB88-vdW and 0.27 (30%) in RPBE. These are too few for a pass.", "A lower arrangement may exist. A fragment that is no step's reactant has seldom had such a start.", "Of 161 random states and tops on covered faces, a search twice as long from another seed found one lower by over 0.1 eV for 29 (18%), by 1.12 eV at most, and only a higher one for 25. It found one for 1 of the 2 that had none.", "In 14 random cases with no spin in the narrower cells, VASP's r²SCAN+rVV10 gave the saddles' heights over their two ends within 0.008 eV of this program's on average (1.0% of their mean size), and 0.04 eV at worst."], "outcome": "The top is a saddle that was converged on DFT's forces, with a negative curvature along its mode. DFT relaxations from its two sides gave the structures before and after it. Those could stop at 0.05 eV/Å, so either may be a shelf and no true minimum.", "top_above_the_reactants_eV": {"covered": {"rev-vdW-DF2": 0.14, "r²SCAN+rVV10": 0.18, "optB88-vdW": 0.14, "RPBE": 0.2, "range": "0.06 eV, 36% of their mean size (0.04 eV without RPBE)"}, "clean": {"rev-vdW-DF2": 0.1, "r²SCAN+rVV10": 0.13, "optB88-vdW": 0.11, "RPBE": 0.17}}, "top_above_the_free_molecule_eV": {"covered": {"rev-vdW-DF2": -1.15, "r²SCAN+rVV10": -1.28, "optB88-vdW": -1.15, "RPBE": -0.06, "range": "1.22 eV, 134% of their mean size (0.13 eV without RPBE)", "signs": "agree"}, "clean": {"rev-vdW-DF2": -1.33, "r²SCAN+rVV10": -1.51, "optB88-vdW": -1.28, "RPBE": -0.28}}, "rise_of_the_top_from_the_clean_face_eV": {"rev-vdW-DF2": 0.18, "r²SCAN+rVV10": 0.23, "optB88-vdW": 0.13, "RPBE": 0.22, "range": "0.10 eV, 53% of their mean size (0.10 eV without RPBE)", "signs": "agree"}, "rates": {"about": "By transition-state theory, at kT/h over the highest in free energy of the top and the two sides, with no tunnelling, diffusion or count of equivalent paths. Where two fragments meet, a constant is per site, and is to be multiplied by both coverages. The adsorbate's atoms vibrate harmonically on a rigid slab, with imaginary modes and those under 50 cm⁻¹ raised to that, which understates the entropy of what is loosely bound. They leave out the layer's own vibrations and the entropy of its arrangements. The products apart have no energy here, so no rise to them is counted.", "°C": [200, 300, 400], "forward": {"rev-vdW-DF2_zero_point_change_to_the_top_eV": -0.1, "rev-vdW-DF2_prefactor_over_the_top_at_300_°C_per_s": "6.6e+12", "log10_rate_constant_per_s": {"rev-vdW-DF2": [12.3, 12.4, 12.5], "r²SCAN+rVV10": [11.9, 12.1, 12.2], "optB88-vdW": [12.3, 12.4, 12.5], "RPBE": [11.7, 11.9, 12.1], "range": [0.6, 0.5, 0.4], "range_without_RPBE": [0.4, 0.3, 0.3]}}, "from_the_gas": {"about": "Of an ideal gas that is trapped at every collision, and then either leaves or takes this step, on 15 sites a nm². It assumes a free way to where the path begins, which may be a ready hole in the layer, so the real chance may be orders of magnitude lower.", "collisions_per_site_and_s_at_10_Pa": [6500.0, 5900.0, 5400.0], "log10_chance_per_collision_if_the_way_in_is_free": {"rev-vdW-DF2": [0.0, 0.0, 0.0], "r²SCAN+rVV10": [0.0, 0.0, 0.0], "optB88-vdW": [0.0, 0.0, 0.0], "RPBE": [-2.2, -2.3, -2.3], "range": [2.2, 2.3, 2.3], "range_without_RPBE": [0.0, 0.0, 0.0]}}}, "in_rev-vdW-DF2": {"apart": {"CH3CH2I*": "I to 3 Ru", "H*": "H to 3 Ru"}, "along_the_path": {"before": {"eV_against_the_top_on_the_structures_mesh": -0.13, "parting_C1–H4_Å": 1.1, "bonded": "I to 3 Ru"}, "top": {"eV_against_the_top_on_the_structures_mesh": 0.0, "parting_C1–H4_Å": 1.17, "bonded": "I to 3 Ru"}, "after": {"eV_against_the_top_on_the_structures_mesh": -0.82, "parting_C1–H4_Å": 2.86, "bonded": "H to 2 Ru; I to 3 Ru"}}, "at_the_top": {"bonds_to_the_slab_Å": {"I8–Ru(s)": [2.74, 2.74, 2.83]}, "own_bonds_Å": {"C1–H2": 1.1, "C1–H3": 1.1, "C1–H4": 1.17, "C1–C5": 1.45, "C5–H6": 1.09, "C5–H7": 1.09}, "bader_charge_e": -0.09, "bader_charges_e": {"C1": 0.01, "H2": 0.02, "H3": 0.02, "H4": -0.02, "C5": -0.11, "H6": 0.03, "H7": 0.02, "I8": -0.07}, "work_function_eV": {"the_layer_alone": 4.05, "with_it": 3.79}, "wavenumbers_cm-1": "79i 48 58 64 76 119 146 162 267 594 761 827 938 1075 1137 1206 1299 1397 1434 2103 2968 3035 3043 3132", "to_the_nearest_spectators_Å": ["H2–H(l) 2.36", "I8–H(l) 4.34"], "structure_Å": "C1 0.00 0.00 3.08; H2 -0.71 0.83 3.25; H3 1.03 0.36 3.16; H4 -0.13 -0.18 1.93; C5 -0.28 -1.20 3.85; H6 0.50 -1.65 4.46; H7 -1.30 -1.39 4.19; I8 -0.26 -3.24 2.17; Ru(s) -0.25 -4.91 -0.11; Ru(s) -1.63 -2.53 -0.09; Ru(s) 1.11 -2.54 -0.10; H(l) -2.64 2.08 2.73; H(l) -4.32 -4.55 2.95"}}, "notes": ["CH2CH2I* has no energy on this layer, as no state was found in which both stay whole, with no bond between them that would count as another species.", "Some of the clean face's values are from a cell of another width.", "On the clean face, the saddle's mode hardly changes the reacting C–H distance, so it's mainly another motion, such as a turn, a slide or an approach to the slab.", "Past the top further bonds part, to give C2H4* + H* + I*, so the path doesn't end at the equation's products."], "doubts": ["The barrier to getting through the layer from the gas has no estimate here, and may be what limits this step."], "run_times": ["a search for a fragment's layers with the learned potential PET-MAD (212 atoms): 4,407 s on 16 vCPUs (AMD EPYC).", "anneals by molecular dynamics, and relaxations with a learned potential, and not DFT (132 atoms): 113 s on one shared H100.", "relaxations with a learned potential, and not DFT (132 atoms): 1 s on one shared H100.", "rev-vdW-DF2 relaxation of a slab in our DFT code, 4 runs (132 atoms): 158 to 423 s each on 16 vCPUs (AMD EPYC).", "a run of our DFT code that needed more memory (132 atoms): 815 s on 16 vCPUs (AMD EPYC).", "rev-vdW-DF2 single point on a slab in our DFT code, with a search for lower electronic states (132 atoms): 463 s on 32 vCPUs (AMD EPYC).", "a search for a fragment's poses with the learned potential PET-MAD (108 atoms): 499 s on 16 vCPUs (AMD EPYC).", "a search for a step's saddles with the learned potential PET-MAD, 2 runs (108 to 140 atoms): 1,918 to 2,030 s each on 16 vCPUs (AMD EPYC).", "a search for a fragment's poses among spectators with the learned potential PET-MAD (140 atoms): 921 s on 16 vCPUs (Intel Xeon).", "rev-vdW-DF2 search for a saddle and its ends in our DFT code, with the learned potential PET-MAD choosing the steps (140 atoms): 6,305 s on 16 vCPUs (AMD EPYC).", "r²SCAN+rVV10 single point on a slab in our DFT code, with a search for lower electronic states, 2 runs (132 to 140 atoms): 349 to 589 s each on 16 vCPUs (AMD EPYC).", "optB88-vdW single point on a slab in our DFT code, with a search for lower electronic states, 2 runs (132 to 140 atoms): 102 to 370 s each on 16 vCPUs (AMD EPYC, Intel Xeon).", "RPBE single point on a slab in our DFT code, with a search for lower electronic states, 2 runs (132 to 140 atoms): 103 to 349 s each on 16 vCPUs (AMD EPYC, Intel Xeon).", "rev-vdW-DF2 single point on a slab in our DFT code, with a search for lower electronic states, 2 runs (132 to 140 atoms): 83 to 2,826 s each on 16 vCPUs (AMD EPYC, Intel Xeon).", "rev-vdW-DF2 force constants of an adsorbate by finite differences in our DFT code, 2 runs (140 atoms): 2,535 to 2,839 s each on 16 vCPUs (Intel Xeon)."]}